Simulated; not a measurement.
{"material": "amorphous Be₀.₈Hf₀.₂O₁.₂ on InGaAs₂", "family": "amorphous insulators on silicon, germanium and other cubic channels", "design": {"channel": "InGaAs2", "host": "Be", "guest": "Hf", "share": 0.2, "nitrogen": 0}, "what": "one periodic stack of amorphous Be₀.₈Hf₀.₂O₁.₂ and InGaAs₂(001), with two interfaces", "formula": "Be68Ga24Hf17In24As40O114", "method": "A stack is periodic, with two abrupt interfaces on InGaAs₂(001), and has no native oxide, interlayer, hydrogen or fixed charge. Both of the channel's faces end in Ga and In. The insulator has just enough extra anions to take the electrons of the faces' cut bonds. The channel is an unstrained, ordered cell of eight atoms, and not a random alloy. The insulator was melted and quenched between the faces by the learned potential PET-MAD, with every mass set to 25 u, under restraints that keep the channel whole, its back bonds free of anions, the anions apart and the film unpolarised. Then r²SCAN relaxed it for up to about eight steps at one k-point, with the channel's inner planes held, and lined up the two sides by the potentials at their atoms. The insulator's edges are medians over 6 cells of the glass alone, which PET-MAD quenched and r²SCAN relaxed. They are from PBE0 with 1/ε∞ of exact exchange, in one snapshot of PET-MAD's zero-point and 300 K vibrations. The channel's edges are HSE06's at r²SCAN's lattice, with the valence edge raised as spin–orbit coupling raises r²SCAN's. The code is our DFT code, but for the channel's lattice and spin–orbit shift and the glass's ε∞, which are VASP's.", "check_against_measurements": {"summary": "This method failed its check, against internal photoemission from one group on 12 channels and photoemission from seven groups on silicon. Between channels, a change in the insulator's conduction edge over the channel's valence edge was 0.68 eV off (root mean square), where 0.5 was allowed and predicting no change gives 0.70. A change of insulator was 0.69 eV off for electrons, against 0.64, and 0.87 for holes, against 0.92. Without silica, both were about twice as far off as predicting no change. Against internal photoemission, the conduction edges of insulators other than silica lay 0.5 eV too low on silicon, on average, and 0.5 eV too high on germanium. Barriers for holes were 0.7 eV too high on average, and Al₂O₃'s and HfO₂'s on silicon 0.9 to 2.3 eV too high. Nine of the alloy channels weren't compared, SiGe among them. The channel's gap, which the barrier for electrons subtracts, is unchecked, as are the density, the permittivity and the bonds.", "properties": {}}, "caveats": ["The potential feels no long-range field, and it sets where the ions near the interface end up, and so the interface's dipole. Melting eight pairs again in r²SCAN moved their mean barriers by up to 0.7 eV, and the standard errors leave that out.", "A stack has a gap if r²SCAN gives it over 0.3 eV at its one k-point. The others are averaged in, and the mean is unsound if they are the majority.", "By our own rule, a cell is partly crystallised if its cations' strongest Bragg peak is over half a perfect crystal's. Glassy ones have 0.15 to 0.4 of it, and some lie between.", "The hybrid's gaps of these glasses can miss those of real films by about 2 eV either way. Silica's is 9.9 eV against a measured 8.9 (Afanas'ev and Stesmans, 2000)."], "this_stack": {"electron_barrier_ev": 3.266, "hole_barrier_ev": 3.628, "r2scan_gap_at_one_k_point_ev": 1.475}, "mean_of_all_stacks": {"electron_barrier_ev": 3.637, "hole_barrier_ev": 3.256, "percent_with_a_gap": 100.0}, "partly_crystallised": false, "strongest_bragg_peak_of_the_cations": 0.13, "mean_atom_of_the_channel_faces": {"bonds_to_insulator_anions": 2.375, "bonds_to_insulator_cations": 0.25, "bonds_along_the_face": 0.0, "share_with_under_four_bonds": 0.0}, "largest_force_left_ev_angstrom": 0.164, "quench_ps": 14.1, "structure_from_learned_potential": {"lattice_angstrom": [[11.782, 0.0, 0.0], [0.0, 11.782, 0.0], [0.0, 0.0, 31.708]], "sites_fractional": [["Ga", 0.0205, 0.0479, 0.4685], ["In", 0.2336, 0.252, 0.4603], ["Ga", 0.0338, 0.5302, 0.4545], ["In", 0.2448, 0.7638, 0.4603], ["Ga", 0.5184, 0.0363, 0.4617], ["In", 0.7483, 0.264, 0.4703], ["Ga", 0.5248, 0.4997, 0.4782], ["In", 0.729, 0.7315, 0.4656], ["As", 0.1192, 0.3826, 0.4116], ["As", 0.3855, 0.1388, 0.4173], ["As", 0.114, 0.8979, 0.4181], ["As", 0.3995, 0.6307, 0.4243], ["As", 0.6169, 0.3843, 0.4216], ["As", 0.8861, 0.1442, 0.4207], ["As", 0.617, 0.8815, 0.4202], ["As", 0.8858, 0.6346, 0.4166], ["Ga", 0.0002, 0.2533, 0.3702], ["In", 0.2551, 0.0054, 0.3705], ["Ga", 0.0037, 0.7597, 0.3715], ["In", 0.2658, 0.5141, 0.3728], ["Ga", 0.5042, 0.2595, 0.3719], ["In", 0.7567, 0.0053, 0.3739], ["Ga", 0.5036, 0.7516, 0.3735], ["In", 0.7534, 0.5034, 0.3719], ["As", 0.1151, 0.125, 0.3251], ["As", 0.385, 0.375, 0.3251], ["As", 0.1151, 0.625, 0.3251], ["As", 0.385, 0.875, 0.3251], ["As", 0.6151, 0.125, 0.3251], ["As", 0.885, 0.375, 0.3251], ["As", 0.6151, 0.625, 0.3251], ["As", 0.885, 0.875, 0.3251], ["Ga", 0.0, 0.0, 0.2787], ["In", 0.25, 0.25, 0.2787], ["Ga", 0.0, 0.5, 0.2787], ["In", 0.25, 0.75, 0.2787], ["Ga", 0.5, 0.0, 0.2787], ["In", 0.75, 0.25, 0.2787], ["Ga", 0.5, 0.5, 0.2787], ["In", 0.75, 0.75, 0.2787], ["As", 0.1151, 0.375, 0.2322], ["As", 0.385, 0.125, 0.2322], ["As", 0.1151, 0.875, 0.2322], ["As", 0.385, 0.625, 0.2322], ["As", 0.6151, 0.375, 0.2322], ["As", 0.885, 0.125, 0.2322], ["As", 0.6151, 0.875, 0.2322], ["As", 0.885, 0.625, 0.2322], ["Ga", 0.0, 0.25, 0.1858], ["In", 0.25, 0.0, 0.1858], ["Ga", 0.0, 0.75, 0.1858], ["In", 0.25, 0.5, 0.1858], ["Ga", 0.5, 0.25, 0.1858], ["In", 0.75, 0.0, 0.1858], ["Ga", 0.5, 0.75, 0.1858], ["In", 0.75, 0.5, 0.1858], ["As", 0.1151, 0.125, 0.1393], ["As", 0.385, 0.375, 0.1393], ["As", 0.1151, 0.625, 0.1393], ["As", 0.385, 0.875, 0.1393], ["As", 0.6151, 0.125, 0.1393], ["As", 0.885, 0.375, 0.1393], ["As", 0.6151, 0.625, 0.1393], ["As", 0.885, 0.875, 0.1393], ["Ga", 0.9969, 0.9967, 0.0924], ["In", 0.2524, 0.2461, 0.0937], ["Ga", 0.0013, 0.5027, 0.0938], ["In", 0.2562, 0.744, 0.0918], ["Ga", 0.5019, 0.9947, 0.094], ["In", 0.7586, 0.2424, 0.0918], ["Ga", 0.5108, 0.4966, 0.0932], ["In", 0.7495, 0.7518, 0.0889], ["As", 0.113, 0.3734, 0.0516], ["As", 0.3867, 0.1182, 0.0488], ["As", 0.123, 0.8799, 0.0465], ["As", 0.3922, 0.6119, 0.0466], ["As", 0.638, 0.3825, 0.0452], ["As", 0.8774, 0.1054, 0.0421], ["As", 0.5952, 0.8661, 0.0447], ["As", 0.9046, 0.6283, 0.0405], ["Ga", 0.005, 0.2414, 0.0071], ["In", 0.2403, 0.0135, 0.9975], ["Ga", 0.0611, 0.7322, 0.9974], ["In", 0.2699, 0.4681, 0.0037], ["Ga", 0.5173, 0.2425, 0.0105], ["In", 0.7064, 0.0025, 0.996], ["Ga", 0.4502, 0.7526, 0.9917], ["In", 0.8001, 0.4781, 0.9932], ["O", 0.175, 0.1913, 0.5786], ["O", 0.2451, 0.7322, 0.8052], ["Be", 0.1412, 0.8806, 0.9114], ["Be", 0.3326, 0.4771, 0.8467], ["Be", 0.0363, 0.642, 0.5887], ["Hf", 0.6152, 0.7415, 0.7966], ["O", 0.7619, 0.3506, 0.5275], ["O", 0.0775, 0.7771, 0.9393], ["O", 0.578, 0.7386, 0.9541], ["O", 0.8553, 0.7745, 0.5078], ["Be", 0.683, 0.195, 0.7924], ["O", 0.4004, 0.1927, 0.7007], ["O", 0.8856, 0.7931, 0.886], ["O", 0.1713, 0.623, 0.9853], ["Hf", 0.4458, 0.1647, 0.7589], ["Hf", 0.6504, 0.894, 0.5787], ["Be", 0.2535, 0.2446, 0.8774], ["Be", 0.7423, 0.0925, 0.8806], ["O", 0.7443, 0.2061, 0.915], ["O", 0.6443, 0.9444, 0.7132], ["O", 0.985, 0.5174, 0.5909], ["Be", 0.025, 0.8593, 0.7322], ["Be", 0.6321, 0.1259, 0.6185], ["Be", 0.7543, 0.5477, 0.9072], ["Hf", 0.1437, 0.9812, 0.6552], ["O", 0.2186, 0.8307, 0.671], ["Be", 0.9776, 0.3184, 0.7383], ["O", 0.1619, 0.6123, 0.4738], ["O", 0.528, 0.7982, 0.861], ["Be", 0.1168, 0.2438, 0.5348], ["Be", 0.9654, 0.7901, 0.6203], ["O", 0.8953, 0.3221, 0.9749], ["Hf", 0.6088, 0.5572, 0.7092], ["O", 0.2567, 0.8051, 0.8974], ["O", 0.4437, 0.6763, 0.7977], ["Be", 0.9027, 0.998, 0.6141], ["O", 0.7624, 0.8771, 0.9503], ["Be", 0.1262, 0.0352, 0.8376], ["O", 0.3419, 0.5093, 0.5886], ["Be", 0.7841, 0.3549, 0.749], ["O", 0.19, 0.0042, 0.7912], ["Be", 0.3338, 0.8505, 0.6967], ["O", 0.0645, 0.2822, 0.7743], ["Be", 0.3902, 0.6363, 0.5889], ["Be", 0.8766, 0.682, 0.9121], ["Be", 0.4246, 0.5505, 0.775], ["Be", 0.017, 0.5614, 0.8608], ["Be", 0.1433, 0.4204, 0.9099], ["Be", 0.4532, 0.4065, 0.6419], ["O", 0.1329, 0.1777, 0.9817], ["O", 0.8467, 0.0102, 0.886], ["O", 0.7431, 0.1953, 0.6225], ["O", 0.9518, 0.9739, 0.5122], ["Be", 0.8426, 0.7393, 0.5534], ["O", 0.3523, 0.5946, 0.8682], ["O", 0.9202, 0.4359, 0.7568], ["O", 0.1213, 0.5671, 0.7656], ["O", 0.7978, 0.1317, 0.5302], ["Be", 0.3239, 0.8979, 0.9259], ["Be", 0.4162, 0.1218, 0.6603], ["Be", 0.1799, 0.708, 0.6588], ["O", 0.8943, 0.3393, 0.6285], ["O", 0.0141, 0.6925, 0.8346], ["O", 0.7096, 0.1619, 0.8378], ["O", 0.4117, 0.3227, 0.9791], ["Be", 0.5791, 0.3933, 0.7937], ["O", 0.2857, 0.0995, 0.6445], ["O", 0.0132, 0.5191, 0.5123], ["Hf", 0.3415, 0.3104, 0.5657], ["Hf", 0.7156, 0.319, 0.8649], ["Be", 0.2063, 0.2547, 0.9542], ["O", 0.5215, 0.614, 0.5756], ["Hf", 0.0228, 0.2908, 0.8355], ["Be", 0.0627, 0.1591, 0.6004], ["Be", 0.3358, 0.7198, 0.7643], ["O", 0.7236, 0.7163, 0.5754], ["Be", 0.8624, 0.5072, 0.7229], ["O", 0.7546, 0.4188, 0.9248], ["Be", 0.8784, 0.0335, 0.5464], ["Hf", 0.5155, 0.9706, 0.855], ["O", 0.621, 0.0428, 0.8953], ["O", 0.3837, 0.1471, 0.5676], ["O", 0.4657, 0.9194, 0.5825], ["O", 0.0273, 0.322, 0.6915], ["O", 0.4571, 0.9916, 0.5112], ["O", 0.3376, 0.5981, 0.7377], ["Be", 0.3563, 0.3342, 0.8044], ["Be", 0.6275, 0.9881, 0.7581], ["Be", 0.1911, 0.2633, 0.7565], ["O", 0.0523, 0.694, 0.643], ["Be", 0.7085, 0.7562, 0.9537], ["O", 0.0637, 0.9233, 0.868], ["Be", 0.9737, 0.8425, 0.5148], ["Be", 0.4772, 0.4844, 0.5677], ["Be", 0.8271, 0.8974, 0.9087], ["O", 0.5477, 0.5038, 0.7659], ["O", 0.4599, 0.5016, 0.6775], ["Be", 0.9635, 0.0223, 0.8674], ["Hf", 0.2196, 0.2665, 0.6753], ["O", 0.2135, 0.9636, 0.5907], ["O", 0.5394, 0.0774, 0.6489], ["O", 0.6273, 0.6073, 0.4997], ["Hf", 0.5058, 0.6676, 0.9018], ["O", 0.0161, 0.1138, 0.8402], ["Be", 0.113, 0.6904, 0.7909], ["O", 0.5177, 0.2511, 0.9067], ["O", 0.7015, 0.3264, 0.7866], ["O", 0.4581, 0.4172, 0.5257], ["O", 0.3825, 0.6393, 0.9474], ["O", 0.1118, 0.1564, 0.4933], ["O", 0.9463, 0.1095, 0.5866], ["O", 0.1384, 0.313, 0.8809], ["O", 0.2353, 0.3743, 0.7267], ["Be", 0.6699, 0.1131, 0.5281], ["O", 0.3923, 0.9857, 0.8961], ["O", 0.2078, 0.9864, 0.9324], ["O", 0.849, 0.2498, 0.7253], ["O", 0.1644, 0.4092, 0.635], ["O", 0.7415, 0.4588, 0.7182], ["Be", 0.0264, 0.4899, 0.7819], ["O", 0.6091, 0.072, 0.569], ["O", 0.1174, 0.5446, 0.8966], ["O", 0.7876, 0.6491, 0.9456], ["Be", 0.2497, 0.5063, 0.6245], ["O", 0.1854, 0.1572, 0.7243], ["O", 0.8738, 0.3285, 0.8547], ["Be", 0.5551, 0.9483, 0.6695], ["O", 0.1043, 0.8191, 0.5119], ["O", 0.3594, 0.8694, 0.9732], ["Hf", 0.2145, 0.8134, 0.5592], ["O", 0.3253, 0.4683, 0.7979], ["O", 0.0932, 0.8043, 0.7655], ["O", 0.9572, 0.7442, 0.5749], ["Hf", 0.2195, 0.6595, 0.9256], ["O", 0.0317, 0.4643, 0.8285], ["O", 0.2996, 0.1989, 0.9235], ["Be", 0.9371, 0.6987, 0.6793], ["O", 0.635, 0.581, 0.8891], ["Hf", 0.7824, 0.8856, 0.6838], ["O", 0.5424, 0.4242, 0.6066], ["O", 0.6491, 0.8693, 0.6403], ["Be", 0.6082, 0.158, 0.9257], ["Be", 0.2127, 0.857, 0.7767], ["Be", 0.3479, 0.5645, 0.6911], ["Be", 0.4118, 0.261, 0.9371], ["Be", 0.5874, 0.546, 0.6134], ["O", 0.4772, 0.3079, 0.7841], ["Be", 0.0024, 0.8053, 0.8609], ["Hf", 0.8393, 0.2628, 0.5703], ["O", 0.5786, 0.8071, 0.5296], ["O", 0.233, 0.1117, 0.8583], ["O", 0.6621, 0.6017, 0.6462], ["Be", 0.3414, 0.6821, 0.8307], ["O", 0.075, 0.9743, 0.7153], ["O", 0.1534, 0.647, 0.5639], ["O", 0.6114, 0.1187, 0.7625], ["Be", 0.2844, 0.0687, 0.9026], ["O", 0.0058, 0.9156, 0.6271], ["O", 0.0662, 0.1485, 0.6493], ["O", 0.636, 0.706, 0.7346], ["O", 0.2873, 0.223, 0.7901], ["O", 0.3579, 0.3177, 0.6323], ["O", 0.4173, 0.0539, 0.8093], ["Be", 0.2869, 0.0941, 0.8131], ["O", 0.3379, 0.803, 0.5176], ["Be", 0.268, 0.0924, 0.5919], ["O", 0.5704, 0.3945, 0.8455], ["Be", 0.4819, 0.329, 0.8705], ["O", 0.7617, 0.6989, 0.8164], ["Be", 0.2347, 0.4995, 0.7549], ["O", 0.9265, 0.5689, 0.689], ["O", 0.2003, 0.3875, 0.951], ["O", 0.5998, 0.1398, 0.9752], ["O", 0.2538, 0.5984, 0.6601], ["O", 0.8417, 0.7499, 0.6453], ["Be", 0.1166, 0.6027, 0.5194], ["O", 0.3227, 0.8405, 0.7445], ["O", 0.8133, 0.9471, 0.5793], ["O", 0.6217, 0.1373, 0.4847], ["O", 0.8794, 0.5824, 0.8796], ["Be", 0.4698, 0.0451, 0.5578], ["Be", 0.8087, 0.3026, 0.9398], ["O", 1.0, 0.3112, 0.5499], ["Be", 0.1437, 0.0495, 0.7461], ["O", 0.9169, 0.8057, 0.7124], ["Hf", 0.8915, 0.2012, 0.6675], ["Be", 0.8673, 0.679, 0.8428], ["Be", 0.9966, 0.4433, 0.5501], ["O", 0.2265, 0.3267, 0.5212], ["O", 0.3523, 0.3449, 0.8592], ["O", 0.6122, 0.9117, 0.7973], ["O", 0.4336, 0.8831, 0.6674], ["Be", 0.4094, 0.8531, 0.6198], ["O", 0.849, 0.0277, 0.6629], ["Be", 0.74, 0.6883, 0.624], ["Be", 0.4544, 0.8671, 0.5295], ["O", 0.3415, 0.7487, 0.6021], ["Hf", 0.005, 0.456, 0.6495], ["Be", 0.6067, 0.6791, 0.5425]]}, "structure_after_r2scan": {"lattice_angstrom": [[11.782, 0.0, 0.0], [0.0, 11.782, 0.0], [0.0, 0.0, 31.708]], "sites_fractional": [["Ga", 0.0132, 0.0397, 0.4678], ["In", 0.2255, 0.2445, 0.461], ["Ga", 0.0283, 0.523, 0.4543], ["In", 0.2388, 0.7543, 0.4594], ["Ga", 0.5101, 0.0291, 0.4618], ["In", 0.7387, 0.255, 0.4706], ["Ga", 0.5165, 0.4904, 0.4773], ["In", 0.7189, 0.7219, 0.4655], ["As", 0.1158, 0.3772, 0.4117], ["As", 0.3804, 0.1364, 0.4177], ["As", 0.1087, 0.8919, 0.4185], ["As", 0.3968, 0.6261, 0.4242], ["As", 0.6119, 0.3779, 0.4211], ["As", 0.8817, 0.1417, 0.4207], ["As", 0.6124, 0.8772, 0.4204], ["As", 0.8816, 0.6313, 0.417], ["Ga", 0.9968, 0.2497, 0.37], ["In", 0.2512, 0.0017, 0.3712], ["Ga", 0.0004, 0.7561, 0.3716], ["In", 0.2624, 0.51, 0.373], ["Ga", 0.5008, 0.2552, 0.3716], ["In", 0.7537, 0.002, 0.3743], ["Ga", 0.5007, 0.7492, 0.3731], ["In", 0.7501, 0.4996, 0.3722], ["As", 0.1151, 0.125, 0.3251], ["As", 0.385, 0.375, 0.3251], ["As", 0.1151, 0.625, 0.3251], ["As", 0.385, 0.875, 0.3251], ["As", 0.6151, 0.125, 0.3251], ["As", 0.885, 0.375, 0.3251], ["As", 0.6151, 0.625, 0.3251], ["As", 0.885, 0.875, 0.3251], ["Ga", 0.0, 0.0, 0.2787], ["In", 0.25, 0.25, 0.2787], ["Ga", 0.0, 0.5, 0.2787], ["In", 0.25, 0.75, 0.2787], ["Ga", 0.5, 0.0, 0.2787], ["In", 0.75, 0.25, 0.2787], ["Ga", 0.5, 0.5, 0.2787], ["In", 0.75, 0.75, 0.2787], ["As", 0.1151, 0.375, 0.2322], ["As", 0.385, 0.125, 0.2322], ["As", 0.1151, 0.875, 0.2322], ["As", 0.385, 0.625, 0.2322], ["As", 0.6151, 0.375, 0.2322], ["As", 0.885, 0.125, 0.2322], ["As", 0.6151, 0.875, 0.2322], ["As", 0.885, 0.625, 0.2322], ["Ga", 0.0, 0.25, 0.1858], ["In", 0.25, 0.0, 0.1858], ["Ga", 0.0, 0.75, 0.1858], ["In", 0.25, 0.5, 0.1858], ["Ga", 0.5, 0.25, 0.1858], ["In", 0.75, 0.0, 0.1858], ["Ga", 0.5, 0.75, 0.1858], ["In", 0.75, 0.5, 0.1858], ["As", 0.1151, 0.125, 0.1393], ["As", 0.385, 0.375, 0.1393], ["As", 0.1151, 0.625, 0.1393], ["As", 0.385, 0.875, 0.1393], ["As", 0.6151, 0.125, 0.1393], ["As", 0.885, 0.375, 0.1393], ["As", 0.6151, 0.625, 0.1393], ["As", 0.885, 0.875, 0.1393], ["Ga", 0.9964, 0.996, 0.0922], ["In", 0.2486, 0.2494, 0.0932], ["Ga", 0.0046, 0.4994, 0.0926], ["In", 0.2552, 0.7431, 0.0918], ["Ga", 0.498, 0.9988, 0.0947], ["In", 0.7569, 0.2434, 0.0915], ["Ga", 0.5084, 0.4979, 0.0927], ["In", 0.7543, 0.7448, 0.0897], ["As", 0.1189, 0.3778, 0.0478], ["As", 0.3789, 0.1144, 0.0484], ["As", 0.1169, 0.8733, 0.0465], ["As", 0.3913, 0.6135, 0.046], ["As", 0.6307, 0.378, 0.0441], ["As", 0.8758, 0.1046, 0.042], ["As", 0.6022, 0.8705, 0.0479], ["As", 0.8995, 0.6212, 0.0401], ["Ga", 0.003, 0.2421, 0.0072], ["In", 0.2304, 0.0087, 0.9978], ["Ga", 0.0542, 0.7233, 0.9976], ["In", 0.2869, 0.4659, 0.9967], ["Ga", 0.5114, 0.2346, 0.0098], ["In", 0.7079, 0.9999, 0.9951], ["Ga", 0.4634, 0.7716, 0.001], ["In", 0.7923, 0.4691, 0.9931], ["O", 0.1606, 0.1729, 0.579], ["O", 0.2339, 0.7171, 0.8052], ["Be", 0.1352, 0.8643, 0.9124], ["Be", 0.3216, 0.4615, 0.8459], ["Be", 0.0238, 0.6231, 0.5881], ["Hf", 0.6014, 0.7237, 0.7974], ["O", 0.7494, 0.3379, 0.529], ["O", 0.0695, 0.7657, 0.9394], ["O", 0.5621, 0.7258, 0.9565], ["O", 0.8443, 0.7643, 0.5082], ["Be", 0.6741, 0.1769, 0.7927], ["O", 0.3892, 0.174, 0.7019], ["O", 0.8746, 0.7777, 0.888], ["O", 0.1609, 0.6123, 0.9862], ["Hf", 0.436, 0.1463, 0.7597], ["Hf", 0.6386, 0.8805, 0.5779], ["Be", 0.2448, 0.2292, 0.877], ["Be", 0.7339, 0.0756, 0.8807], ["O", 0.7352, 0.1901, 0.9156], ["O", 0.6312, 0.9268, 0.7134], ["O", 0.9755, 0.4981, 0.5907], ["Be", 0.0133, 0.842, 0.7322], ["Be", 0.6191, 0.1112, 0.6186], ["Be", 0.7338, 0.5323, 0.9078], ["Hf", 0.1313, 0.9658, 0.6546], ["O", 0.2058, 0.8142, 0.6699], ["Be", 0.965, 0.3011, 0.7379], ["O", 0.1555, 0.6048, 0.4748], ["O", 0.5089, 0.7793, 0.8618], ["Be", 0.1082, 0.2283, 0.5356], ["Be", 0.953, 0.7719, 0.6206], ["O", 0.8881, 0.3154, 0.9739], ["Hf", 0.5969, 0.5397, 0.7088], ["O", 0.256, 0.7862, 0.901], ["O", 0.4316, 0.6586, 0.7962], ["Be", 0.8909, 0.981, 0.6134], ["O", 0.75, 0.8628, 0.9513], ["Be", 0.1163, 0.0169, 0.8375], ["O", 0.3306, 0.4946, 0.588], ["Be", 0.7735, 0.3378, 0.7495], ["O", 0.1794, 0.9868, 0.7912], ["Be", 0.3209, 0.8323, 0.6954], ["O", 0.0528, 0.2679, 0.7743], ["Be", 0.3785, 0.6218, 0.5882], ["Be", 0.8581, 0.665, 0.9118], ["Be", 0.4119, 0.5321, 0.774], ["Be", 0.0011, 0.5435, 0.8614], ["Be", 0.131, 0.4043, 0.9095], ["Be", 0.4413, 0.3916, 0.6415], ["O", 0.1269, 0.1689, 0.9815], ["O", 0.8391, 0.9946, 0.8874], ["O", 0.7306, 0.1795, 0.6234], ["O", 0.9369, 0.9656, 0.5097], ["Be", 0.8311, 0.7249, 0.5533], ["O", 0.3378, 0.5791, 0.8661], ["O", 0.9065, 0.419, 0.7568], ["O", 0.1088, 0.5487, 0.7664], ["O", 0.7848, 0.1189, 0.5306], ["Be", 0.3183, 0.884, 0.9282], ["Be", 0.4041, 0.1064, 0.6606], ["Be", 0.1662, 0.6915, 0.6587], ["O", 0.8827, 0.3227, 0.629], ["O", 0.0003, 0.675, 0.8354], ["O", 0.702, 0.1436, 0.8379], ["O", 0.4087, 0.3154, 0.9765], ["Be", 0.5688, 0.376, 0.7935], ["O", 0.2734, 0.0851, 0.645], ["O", 0.0092, 0.5029, 0.512], ["Hf", 0.336, 0.2994, 0.5655], ["Hf", 0.7055, 0.302, 0.865], ["Be", 0.2014, 0.2448, 0.954], ["O", 0.5103, 0.5995, 0.575], ["Hf", 0.0123, 0.2726, 0.8357], ["Be", 0.0487, 0.1433, 0.6004], ["Be", 0.3236, 0.7019, 0.7636], ["O", 0.7115, 0.7013, 0.5751], ["Be", 0.8487, 0.4901, 0.7229], ["O", 0.7399, 0.4034, 0.9239], ["Be", 0.8657, 0.0208, 0.5456], ["Hf", 0.5047, 0.9517, 0.8558], ["O", 0.6121, 0.0257, 0.8954], ["O", 0.3726, 0.1338, 0.5679], ["O", 0.4544, 0.906, 0.582], ["O", 0.0159, 0.3072, 0.6916], ["O", 0.4485, 0.9801, 0.5108], ["O", 0.3237, 0.5801, 0.7373], ["Be", 0.3458, 0.316, 0.8041], ["Be", 0.6158, 0.9702, 0.7584], ["Be", 0.1789, 0.2466, 0.7563], ["O", 0.0387, 0.6771, 0.6443], ["Be", 0.694, 0.7426, 0.9548], ["O", 0.0557, 0.9049, 0.8685], ["Be", 0.9599, 0.8356, 0.5116], ["Be", 0.4676, 0.4714, 0.5666], ["Be", 0.8175, 0.8821, 0.9103], ["O", 0.5342, 0.4836, 0.7648], ["O", 0.4476, 0.4859, 0.6771], ["Be", 0.9549, 0.004, 0.8679], ["Hf", 0.207, 0.2511, 0.6752], ["O", 0.2047, 0.9485, 0.5911], ["O", 0.5269, 0.0619, 0.6491], ["O", 0.62, 0.5951, 0.4995], ["Hf", 0.4841, 0.6507, 0.906], ["O", 0.006, 0.0947, 0.8399], ["Be", 0.1009, 0.6729, 0.7912], ["O", 0.5106, 0.2355, 0.9049], ["O", 0.6918, 0.309, 0.7871], ["O", 0.4486, 0.4044, 0.5249], ["O", 0.361, 0.5889, 0.9462], ["O", 0.106, 0.1451, 0.4933], ["O", 0.9329, 0.0934, 0.5866], ["O", 0.1293, 0.2968, 0.8802], ["O", 0.2233, 0.3576, 0.7268], ["Be", 0.657, 0.1044, 0.5287], ["O", 0.3837, 0.9717, 0.8972], ["O", 0.2003, 0.9712, 0.9331], ["O", 0.8386, 0.2322, 0.726], ["O", 0.153, 0.3943, 0.635], ["O", 0.7285, 0.4403, 0.7183], ["Be", 0.0132, 0.4708, 0.782], ["O", 0.5969, 0.0602, 0.5693], ["O", 0.0973, 0.5273, 0.8974], ["O", 0.7708, 0.6331, 0.9461], ["Be", 0.2365, 0.4923, 0.6234], ["O", 0.171, 0.1416, 0.7243], ["O", 0.8655, 0.3069, 0.8574], ["Be", 0.543, 0.9319, 0.6687], ["O", 0.0888, 0.8102, 0.5133], ["O", 0.3573, 0.8608, 0.9752], ["Hf", 0.2016, 0.8003, 0.5586], ["O", 0.314, 0.4493, 0.7971], ["O", 0.0798, 0.7869, 0.7661], ["O", 0.9423, 0.7216, 0.5763], ["Hf", 0.204, 0.6398, 0.9259], ["O", 0.0152, 0.4467, 0.8288], ["O", 0.2925, 0.1851, 0.9233], ["Be", 0.9236, 0.6818, 0.6796], ["O", 0.6137, 0.5681, 0.8916], ["Hf", 0.7697, 0.8684, 0.6838], ["O", 0.5295, 0.4089, 0.6055], ["O", 0.6373, 0.8553, 0.6396], ["Be", 0.6004, 0.1429, 0.9253], ["Be", 0.2004, 0.8388, 0.7762], ["Be", 0.3351, 0.5478, 0.6907], ["Be", 0.4062, 0.2478, 0.9355], ["Be", 0.5766, 0.53, 0.6126], ["O", 0.4677, 0.2885, 0.7854], ["Be", 0.9906, 0.7871, 0.8628], ["Hf", 0.8284, 0.2488, 0.5708], ["O", 0.5671, 0.7935, 0.529], ["O", 0.2231, 0.0948, 0.8585], ["O", 0.651, 0.5848, 0.6456], ["Be", 0.3325, 0.6687, 0.8304], ["O", 0.0652, 0.9561, 0.7154], ["O", 0.1424, 0.6326, 0.5645], ["O", 0.602, 0.101, 0.763], ["Be", 0.2756, 0.0532, 0.9029], ["O", 0.9943, 0.8981, 0.6264], ["O", 0.0518, 0.132, 0.6494], ["O", 0.6223, 0.6873, 0.7354], ["O", 0.2758, 0.2054, 0.79], ["O", 0.3468, 0.3024, 0.6327], ["O", 0.4064, 0.0351, 0.81], ["Be", 0.2767, 0.0767, 0.8132], ["O", 0.326, 0.7926, 0.5173], ["Be", 0.2563, 0.0794, 0.5918], ["O", 0.5624, 0.3822, 0.8449], ["Be", 0.4735, 0.3154, 0.8692], ["O", 0.7494, 0.6812, 0.816], ["Be", 0.2223, 0.481, 0.7548], ["O", 0.9122, 0.5521, 0.6893], ["O", 0.1942, 0.3761, 0.9496], ["O", 0.591, 0.1289, 0.975], ["O", 0.242, 0.583, 0.6596], ["O", 0.8281, 0.7335, 0.6457], ["Be", 0.1104, 0.5874, 0.52], ["O", 0.309, 0.8216, 0.7433], ["O", 0.802, 0.9316, 0.5783], ["O", 0.6089, 0.1331, 0.4857], ["O", 0.8605, 0.5663, 0.8794], ["Be", 0.4583, 0.0327, 0.5576], ["Be", 0.7999, 0.2907, 0.9392], ["O", 0.9891, 0.2944, 0.5498], ["Be", 0.1324, 0.0327, 0.7461], ["O", 0.9047, 0.7895, 0.7126], ["Hf", 0.8776, 0.184, 0.6675], ["Be", 0.8546, 0.6585, 0.8417], ["Be", 0.9884, 0.4263, 0.5494], ["O", 0.2169, 0.3138, 0.5231], ["O", 0.3434, 0.3286, 0.8586], ["O", 0.6009, 0.8933, 0.7976], ["O", 0.4214, 0.8668, 0.6667], ["Be", 0.3954, 0.84, 0.6187], ["O", 0.8375, 0.0098, 0.6626], ["Be", 0.7279, 0.6724, 0.6233], ["Be", 0.4433, 0.8553, 0.5289], ["O", 0.3307, 0.7342, 0.6013], ["Hf", 0.993, 0.44, 0.6497], ["Be", 0.5969, 0.6657, 0.5421]]}, "definitions": "The barrier for holes is the channel's valence edge less the insulator's, and that for electrons is the insulator's conduction edge less the channel's. By our own rule, the glass's valence edge passes over one filled level for every 20 anions, which in oxides usually puts it 0.2 to 0.7 eV under the highest, and with nitrogen can put it further. Its conduction edge passes over up to as many empty levels that are spread over fewer than ten atoms.", "run_times": ["r²SCAN and HSE06 on the channel's crystal in our DFT code (8 atoms): 279 s on 16 vCPUs (AMD EPYC).", "melt, quench and vibrations of the glass with PET-MAD, 6 runs (132 atoms): 2,787 to 2,950 s each on 4 vCPUs (AMD EPYC).", "r²SCAN relaxation of the glass in our DFT code, 6 runs (132 atoms): 144 to 952 s each on 16 vCPUs (AMD EPYC, Intel Xeon).", "levels of the glass in our DFT code, once with HSE06 and twice with dielectric-dependent PBE0, 6 runs (132 atoms): 293 to 838 s each on 16 vCPUs (AMD EPYC, Intel Xeon).", "melt and quench of the insulator on the channel with PET-MAD, 10 runs (287 atoms): 666 to 1,872 s each on 16 vCPUs (AMD EPYC, Intel Xeon).", "r²SCAN relaxation of the stack in our DFT code, 10 runs (287 atoms): 235 to 512 s each on 16 vCPUs (AMD EPYC, Intel Xeon)."]}